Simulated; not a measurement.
{"material": "amorphous Si₀.₉Al₀.₁N₁.₃ on 4H-SiC", "family": "amorphous insulators on GaN and silicon carbide", "design": {"channel": "4H-SiC", "host": "Si", "guest": "Al", "share": 0.1, "nitrogen": 1}, "what": "one cell of amorphous Si₀.₉Al₀.₁N₁.₃", "formula": "Al6N74Si51", "method": "Quenched from the melt with the learned potential PET-MAD, which also gave the vibrations, and relaxed with its cell in r²SCAN (our DFT code). The gap with vibrations is from one snapshot, so its difference from the gap at rest is noisy. A gap is at Γ. It passes over one filled level for every 20 anions, and up to as many empty ones that are spread over fewer than ten atoms. The optical permittivity is from r²SCAN in VASP.", "check_against_measurements": {"summary": "Barriers for holes were compared with 18 photoemission values from three groups, mostly of simple oxides on GaN. A change of insulator within one group's values was 0.63 eV off, against 1.03 eV for predicting no change, but among the metal oxides alone it was hardly better than predicting no change. Barriers for electrons failed the same check (1.6 eV off, no better than no change), and oxynitrides, the interface's own dipole and the other properties are unchecked.", "properties": {"barrier for holes": {"bar": "missed, with an error in a change of 0.63 eV, where 0.5 was allowed and predicting no change gives 1.03", "least_change_taken_as_resolved": "0.65 eV"}}, "failed": {"barrier for electrons": "an error in a change of 1.63 eV, against a bar of 0.50 and 1.60 for predicting no change"}}, "known_limit": "Against 12 measured cases on GaN and SiC, ten of this method's conduction edges were within about 0.8 eV, as often high as low. MgO's was about 3 eV too low, and that of an oxide of Al and Ti 1.5 eV too high. So a change in the barrier for electrons between insulators was no better than predicting none.", "caveats": ["By our own rule, a cell is partly crystallised if its cations' strongest Bragg peak is over half a perfect crystal's. Glassy ones have 0.15 to 0.4 of it, and some lie between.", "The hybrid's gaps of these glasses can miss those of real films by about 2 eV either way. Silica's is 9.9 eV against a measured 8.9 (Afanas'ev and Stesmans, 2000), and MgO's barriers on GaN are 2.3 eV for holes and 0.1 for electrons, against a measured 1.2 and 2.8 (Supardan and colleagues, 2019)."], "quench_ps": 13.8, "partly_crystallised": false, "density_g_cm3": 2.76, "optical_permittivity_zz": 3.82, "gap_ev": {"r2scan": 3.274, "hse06": 4.165, "dielectric_dependent_pbe0": 5.025, "dielectric_dependent_pbe0_with_vibrations": 5.01}, "cations": {"Al": {"anions_around": 3.833, "median_bond_angstrom": 1.882}, "Si": {"anions_around": 3.98, "median_bond_angstrom": 1.736}}, "largest_force_left_ev_angstrom": 0.048, "structure_from_learned_potential": {"lattice_angstrom": [[11.671, 0.0, 0.0], [0.0, 11.671, 0.0], [0.0, 0.0, 11.671]], "sites_fractional": [["N", 0.856, 0.0217, 0.3518], ["Si", 0.0468, 0.0083, 0.9689], ["Si", 0.4059, 0.087, 0.6725], ["Si", 0.8054, 0.2732, 0.8606], ["N", 0.5385, 0.1612, 0.6676], ["N", 0.1425, 0.322, 0.0239], ["N", 0.8501, 0.6073, 0.9447], ["N", 0.5709, 0.6705, 0.2268], ["Si", 0.6137, 0.8248, 0.7829], ["N", 0.971, 0.1986, 0.1659], ["Si", 0.1219, 0.6401, 0.5261], ["N", 0.3103, 0.2515, 0.3741], ["N", 0.7528, 0.4071, 0.4978], ["Si", 0.2407, 0.021, 0.1007], ["N", 0.1213, 0.1403, 0.4312], ["N", 0.9615, 0.0303, 0.8594], ["N", 0.2801, 0.8545, 0.4993], ["Si", 0.0564, 0.8574, 0.1379], ["Si", 0.7505, 0.3606, 0.3592], ["N", 0.3848, 0.5849, 0.7395], ["N", 0.8467, 0.8087, 0.5063], ["N", 0.1765, 0.281, 0.7732], ["Si", 0.8131, 0.657, 0.8054], ["N", 0.1383, 0.6649, 0.8521], ["N", 0.1534, 0.9643, 0.6946], ["Si", 0.4582, 0.4565, 0.6942], ["N", 0.681, 0.6325, 0.5018], ["N", 0.7631, 0.9577, 0.9418], ["Si", 0.2467, 0.9329, 0.8066], ["Si", 0.8136, 0.4847, 0.0192], ["Al", 0.7336, 0.906, 0.0856], ["Si", 0.4006, 0.9289, 0.4628], ["N", 0.9296, 0.6577, 0.7125], ["Si", 0.4633, 0.621, 0.1449], ["Si", 0.6164, 0.6287, 0.6325], ["N", 0.5444, 0.7461, 0.6747], ["Si", 0.0525, 0.4431, 0.5654], ["Si", 0.9164, 0.5311, 0.3617], ["N", 0.6048, 0.3039, 0.1354], ["Si", 0.125, 0.2169, 0.1312], ["N", 0.2496, 0.6896, 0.3017], ["N", 0.2702, 0.6273, 0.5156], ["Si", 0.9687, 0.3412, 0.2007], ["Si", 0.6356, 0.4959, 0.4712], ["Si", 0.023, 0.3784, 0.9641], ["N", 0.1568, 0.9013, 0.9254], ["N", 0.1488, 0.1038, 0.0128], ["Si", 0.363, 0.145, 0.2804], ["N", 0.6279, 0.9708, 0.753], ["Si", 0.5576, 0.0275, 0.1225], ["N", 0.9757, 0.9694, 0.1039], ["N", 0.1942, 0.8904, 0.1706], ["N", 0.8839, 0.4019, 0.3071], ["Si", 0.2434, 0.2907, 0.6453], ["N", 0.3021, 0.1626, 0.602], ["Si", 0.2822, 0.546, 0.6402], ["Si", 0.6033, 0.0295, 0.6193], ["Si", 0.3181, 0.7363, 0.418], ["Si", 0.1666, 0.2827, 0.3716], ["Si", 0.7653, 0.719, 0.4267], ["N", 0.6931, 0.1794, 0.8564], ["Si", 0.6381, 0.1864, 0.2163], ["N", 0.8319, 0.6357, 0.3257], ["N", 0.7177, 0.2211, 0.3356], ["N", 0.1339, 0.3274, 0.5243], ["N", 0.0336, 0.4505, 0.8394], ["N", 0.63, 0.4451, 0.3306], ["N", 0.7455, 0.318, 0.7129], ["N", 0.4976, 0.7925, 0.8779], ["Si", 0.2008, 0.8462, 0.6205], ["Si", 0.0262, 0.3014, 0.7617], ["N", 0.9462, 0.2649, 0.8823], ["N", 0.3719, 0.7237, 0.0952], ["Si", 0.4122, 0.0844, 0.9422], ["N", 0.4763, 0.4815, 0.1152], ["Al", 0.7325, 0.6538, 0.1958], ["N", 0.2995, 0.8133, 0.7336], ["N", 0.7018, 0.5739, 0.7455], ["N", 0.3833, 0.2287, 0.9648], ["N", 0.9366, 0.422, 0.0761], ["N", 0.0159, 0.1598, 0.6718], ["N", 0.5469, 0.3803, 0.7872], ["N", 0.9529, 0.3817, 0.6465], ["N", 0.249, 0.1381, 0.188], ["N", 0.7067, 0.0664, 0.1558], ["Si", 0.0864, 0.7705, 0.9238], ["N", 0.1084, 0.3369, 0.2539], ["Si", 0.0276, 0.1916, 0.5324], ["N", 0.543, 0.5049, 0.5853], ["Si", 0.6849, 0.4417, 0.7935], ["Si", 0.938, 0.7864, 0.6252], ["N", 0.1296, 0.5418, 0.6478], ["N", 0.7535, 0.788, 0.7984], ["N", 0.3335, 0.405, 0.6366], ["Al", 0.885, 0.0713, 0.198], ["N", 0.5498, 0.0462, 0.9744], ["N", 0.3508, 0.0417, 0.3863], ["N", 0.499, 0.1232, 0.2198], ["N", 0.4497, 0.8159, 0.3783], ["N", 0.0442, 0.7267, 0.0814], ["Si", 0.8979, 0.7244, 0.0224], ["Si", 0.0177, 0.0221, 0.7241], ["Al", 0.4538, 0.846, 0.0204], ["N", 0.3638, 0.981, 0.0396], ["Si", 0.6101, 0.4431, 0.1811], ["N", 0.7212, 0.5164, 0.1247], ["Al", 0.2271, 0.2416, 0.9204], ["Si", 0.2682, 0.1338, 0.4628], ["Si", 0.7907, 0.1286, 0.4277], ["N", 0.0799, 0.7693, 0.5731], ["N", 0.8818, 0.2193, 0.5], ["N", 0.9202, 0.9131, 0.6952], ["Si", 0.6638, 0.0394, 0.8822], ["Si", 0.4202, 0.7312, 0.7618], ["N", 0.4668, 0.9819, 0.5825], ["N", 0.0226, 0.5446, 0.4587], ["Si", 0.2683, 0.764, 0.1869], ["N", 0.7077, 0.0332, 0.5132], ["Si", 0.5637, 0.8072, 0.2829], ["Si", 0.7799, 0.924, 0.4329], ["Si", 0.8304, 0.3284, 0.5909], ["N", 0.5648, 0.8826, 0.1453], ["Al", 0.4711, 0.3271, 0.0511], ["Si", 0.6127, 0.2483, 0.7518], ["N", 0.9447, 0.8089, 0.9142], ["N", 0.3535, 0.0442, 0.8095], ["Si", 0.0513, 0.5819, 0.7792], ["Si", 0.8612, 0.9026, 0.8389], ["N", 0.692, 0.8291, 0.3556], ["N", 0.8, 0.77, 0.1174], ["N", 0.7523, 0.4, 0.9151]]}, "structure_after_r2scan": {"lattice_angstrom": [[11.507, 0.098, -0.011], [0.098, 11.893, 0.09], [-0.011, 0.09, 11.567]], "sites_fractional": [["N", 0.863, 0.0211, 0.3579], ["Si", 0.0617, 0.0088, 0.9739], ["Si", 0.4042, 0.084, 0.6732], ["Si", 0.8078, 0.2695, 0.8612], ["N", 0.54, 0.1515, 0.6727], ["N", 0.1462, 0.3226, 0.0239], ["N", 0.8416, 0.5997, 0.9371], ["N", 0.5646, 0.6722, 0.2268], ["Si", 0.613, 0.8186, 0.7933], ["N", 0.9789, 0.2015, 0.1715], ["Si", 0.1196, 0.6432, 0.5237], ["N", 0.3167, 0.2554, 0.3779], ["N", 0.7485, 0.4057, 0.4961], ["Si", 0.2462, 0.0271, 0.1154], ["N", 0.125, 0.1496, 0.4287], ["N", 0.9757, 0.0317, 0.8619], ["N", 0.2747, 0.8577, 0.4932], ["Si", 0.0722, 0.8707, 0.1493], ["Si", 0.7475, 0.356, 0.3579], ["N", 0.3864, 0.5837, 0.7394], ["N", 0.8415, 0.8073, 0.5102], ["N", 0.1758, 0.2835, 0.7706], ["Si", 0.8072, 0.6388, 0.7961], ["N", 0.136, 0.6656, 0.8589], ["N", 0.1536, 0.9612, 0.6912], ["Si", 0.4578, 0.456, 0.6904], ["N", 0.678, 0.6317, 0.4934], ["N", 0.7712, 0.9557, 0.9437], ["Si", 0.2465, 0.9268, 0.8056], ["Si", 0.8107, 0.482, 0.0171], ["Al", 0.7274, 0.9207, 0.096], ["Si", 0.3988, 0.9287, 0.463], ["N", 0.927, 0.6591, 0.7117], ["Si", 0.453, 0.6186, 0.1505], ["Si", 0.6121, 0.6265, 0.6247], ["N", 0.5502, 0.7427, 0.6803], ["Si", 0.0525, 0.4475, 0.5644], ["Si", 0.9137, 0.5316, 0.3576], ["N", 0.6035, 0.3009, 0.1313], ["Si", 0.1307, 0.2215, 0.1344], ["N", 0.2502, 0.6888, 0.299], ["N", 0.2702, 0.6341, 0.5167], ["Si", 0.9703, 0.3423, 0.2034], ["Si", 0.6325, 0.4966, 0.4645], ["Si", 0.0234, 0.3787, 0.9659], ["N", 0.1636, 0.8981, 0.9288], ["N", 0.1586, 0.1059, 0.0154], ["Si", 0.3704, 0.1521, 0.2857], ["N", 0.6349, 0.9598, 0.7556], ["Si", 0.5126, 0.021, 0.1147], ["N", 0.9837, 0.9724, 0.1062], ["N", 0.2079, 0.9052, 0.1894], ["N", 0.8821, 0.4028, 0.3077], ["Si", 0.2436, 0.2948, 0.6424], ["N", 0.3033, 0.1667, 0.6041], ["Si", 0.2817, 0.5493, 0.6386], ["Si", 0.6034, 0.0219, 0.6228], ["Si", 0.3161, 0.7407, 0.4125], ["Si", 0.171, 0.2893, 0.373], ["Si", 0.7648, 0.7205, 0.4226], ["N", 0.7002, 0.1726, 0.853], ["Si", 0.6458, 0.1774, 0.2057], ["N", 0.8304, 0.6384, 0.3195], ["N", 0.7163, 0.219, 0.3332], ["N", 0.1351, 0.3323, 0.5238], ["N", 0.0319, 0.4525, 0.8397], ["N", 0.6254, 0.4416, 0.3271], ["N", 0.7472, 0.3128, 0.7115], ["N", 0.4908, 0.7913, 0.8801], ["Si", 0.1992, 0.8446, 0.6172], ["Si", 0.0267, 0.3129, 0.7639], ["N", 0.9505, 0.2653, 0.8828], ["N", 0.3642, 0.72, 0.0923], ["Si", 0.4137, 0.088, 0.9343], ["N", 0.4706, 0.4807, 0.1171], ["Al", 0.7258, 0.6512, 0.189], ["N", 0.2992, 0.8103, 0.7308], ["N", 0.7008, 0.5617, 0.7324], ["N", 0.3861, 0.2289, 0.9559], ["N", 0.9348, 0.4195, 0.0766], ["N", 0.0167, 0.156, 0.6687], ["N", 0.5465, 0.3741, 0.7793], ["N", 0.952, 0.3834, 0.6443], ["N", 0.2568, 0.148, 0.1909], ["N", 0.7303, 0.0688, 0.156], ["Si", 0.0915, 0.7643, 0.9444], ["N", 0.1125, 0.3436, 0.2539], ["Si", 0.0271, 0.1918, 0.5304], ["N", 0.5359, 0.5096, 0.5771], ["Si", 0.6847, 0.4335, 0.7877], ["Si", 0.936, 0.7874, 0.6292], ["N", 0.1275, 0.5453, 0.648], ["N", 0.7446, 0.7637, 0.8376], ["N", 0.3312, 0.4088, 0.635], ["Al", 0.8919, 0.0742, 0.1986], ["N", 0.553, 0.0485, 0.9714], ["N", 0.358, 0.0477, 0.3899], ["N", 0.5026, 0.122, 0.2177], ["N", 0.4495, 0.8175, 0.3802], ["N", 0.1048, 0.741, 0.0994], ["Si", 0.8245, 0.7395, 0.974], ["Si", 0.0192, 0.0224, 0.7202], ["Al", 0.4477, 0.8351, 0.0249], ["N", 0.3745, 0.991, 0.0499], ["Si", 0.6067, 0.438, 0.1776], ["N", 0.7161, 0.5147, 0.1215], ["Al", 0.2272, 0.2422, 0.9187], ["Si", 0.2718, 0.1377, 0.4644], ["Si", 0.7909, 0.1271, 0.4276], ["N", 0.0768, 0.77, 0.5728], ["N", 0.8801, 0.2206, 0.498], ["N", 0.9187, 0.9101, 0.705], ["Si", 0.6695, 0.0355, 0.8813], ["Si", 0.4197, 0.7274, 0.7625], ["N", 0.4645, 0.9791, 0.5857], ["N", 0.0218, 0.5474, 0.4559], ["Si", 0.242, 0.7523, 0.1716], ["N", 0.7069, 0.0314, 0.5139], ["Si", 0.5608, 0.8077, 0.281], ["Si", 0.7797, 0.9246, 0.4327], ["Si", 0.8302, 0.3279, 0.588], ["N", 0.5591, 0.8875, 0.1472], ["Al", 0.4672, 0.328, 0.048], ["Si", 0.6146, 0.2422, 0.7498], ["N", 0.9481, 0.8064, 0.9323], ["N", 0.3509, 0.0387, 0.8096], ["Si", 0.0522, 0.5846, 0.7845], ["Si", 0.8854, 0.9153, 0.8547], ["N", 0.6925, 0.8325, 0.3523], ["N", 0.7733, 0.771, 0.1037], ["N", 0.7518, 0.3952, 0.9131]]}, "run_times": ["r²SCAN and HSE06 on the channel's crystal in our DFT code (8 atoms): 8 s on 16 vCPUs (Intel Xeon).", "melt, quench and vibrations of the glass with PET-MAD, 6 runs (131 atoms): 1,105 to 1,220 s each on 4 vCPUs (Intel Xeon).", "r²SCAN relaxation of the glass in our DFT code, 6 runs (131 atoms): 86 to 969 s each on 16 vCPUs (AMD EPYC, Intel Xeon).", "levels of the glass in our DFT code, once with HSE06 and twice with dielectric-dependent PBE0, 6 runs (131 atoms): 149 to 343 s each on 16 vCPUs (AMD EPYC, Intel Xeon).", "melt and quench of the insulator on the channel with PET-MAD, 10 runs (307 atoms): 644 to 2,231 s each on 16 vCPUs (AMD EPYC, Intel Xeon).", "r²SCAN relaxation of the stack in our DFT code, 10 runs (403 atoms): 124 to 511 s each on 16 vCPUs (AMD EPYC, Intel Xeon)."]}